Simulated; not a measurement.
{"formula": "BaCoGa6", "space_group": "P4/mmm", "property": "magnetic moments under pressure", "method": {"name": "r²SCAN, from cells of slightly less and more volume with the shape and atoms relaxed, at 0 K", "program": "dft", "known_error": "In our tests of r²SCAN on three strongly magnetic metals, the net moment's fall with pressure was within 12% of the measured one in two of them, but three times too small in YFe₂, and in 29 crystals whose d ln m/d ln V was 1 or more, another meta-GGA found no magnetic order in half, and typically differed by a factor of two in the rest."}, "notes": ["The remaining notes are on the crystal's structure and ground state.", "r²SCAN puts the magnetic metals Cr, Fe and Co too low in energy beside many of their compounds, so one that has been made can seem unstable, most of all where that element is among its competing phases."], "caution": "The crystal's structure or ground state is in some doubt; see the notes after the results.", "structure": {"cell": {"a": 4.392, "c": 8.056}, "sites": [["Ba", "1a", 0, 0, 0], ["Co", "1b", 0, 0, 0.5], ["Ga", "2h", 0.5, 0.5, 0.1591], ["Ga", "4i", 0, 0.5, 0.3401]], "relaxed_in": "r²SCAN", "starting_structure": "a calculated one from the Alexandria database"}, "values": {"log_moment_slope_with_log_volume": 1.25, "hydrostatic_bulk_modulus_GPa": 66.2}, "ground_state": {"method": "r²SCAN", "program": "dft", "energy_above_hull_meV_per_atom": 77, "magnetic_order": "antiferromagnetic"}, "notes_on_the_results": {"notes": ["With 2% less and more volume (steps of 0.02 in ln V), and the shape and atoms relaxed, in the same magnetic order, the pressure changes by +1.39 and −1.26 GPa, which is a bulk modulus of 66.2 GPa. Each 1% of volume changes a by 0.38% and c by 0.24%.", "The integral of the spin density's size, which is 0.23 μB per atom, changes by −2.55% when squeezed and by +2.45% when stretched, so d ln m/d ln V is 1.25.", "The remaining notes are on the crystal's structure and ground state.", "Only some starts reach its moments, and DFT often gives such a metal moments that the real one lacks, so this one's may not be real."]}, "run_times": {"this_property": ["r²SCAN relaxation in a fixed cell, 5 runs (16 atoms, 294 k-points, spin-polarised): from 14 s (1 step) to 28 s (3 steps) on 16 vCPUs (AMD EPYC), summing to 1.8 min."]}}